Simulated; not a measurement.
{"formula": "SrNi3", "space_group": "Pmmn", "property": "electric field gradients and quadrupole couplings", "method": {"name": "r²SCAN", "program": "our DFT code", "known_error": "In our tests on 74 crystals, none a known magnet or with a U, 83 quadrupole couplings lay typically 10% from the measured ones, but small ones can be far off, and in four salts with nearly degenerate d orbitals Fe's Mössbauer splittings were mostly 1.6 to 3 times too large."}, "notes": ["The gradients are for atoms at rest. Vzz is the tensor's principal value of largest size. A coupling is the size of eQVzz/h, for the isotope's tabulated quadrupole moment Q (Stone, IAEA, INDC(NDS)-0833, 2021). A site's number counts its element's sites in the structure's order.", "The gradients are those of the magnetic state, whose order, uneven filling of the orbitals or slight distortion can give a site a gradient or an asymmetry that the structure's symmetry forbids. Where it makes a site's atoms differ, the largest is given. An NQR line leaves out the hyperfine field of that order, which would split it.", "The remaining notes are on the crystal's structure and ground state.", "r²SCAN can give a metal moments that are too large, or that the real one lacks, and can choose the wrong order."], "caution": "Some of these results are doubtful; see the notes after them.", "structure": {"origin_choice": 2, "cell": {"a": 4.011, "b": 6.628, "c": 5.474}, "sites": [["Sr", "2a", 0.25, 0.25, 0.1053], ["Ni", "2b", 0.25, 0.75, 0.402], ["Ni", "4e", 0.25, 0.0652, 0.5871]], "relaxed_in": "r²SCAN", "starting_structure": "a calculated one from the Alexandria database"}, "values": {"sites": {"Sr": {"Vzz_1e21_V_per_m2": -8.95, "asymmetry": 0.25, "isotope": "87Sr", "quadrupole_coupling_size_MHz": 66.0, "highest_NQR_line_MHz": 10.9}, "Ni1": {"Vzz_1e21_V_per_m2": -3.33, "asymmetry": 0.48, "Vzz_axis": "along c", "isotope": "61Ni", "quadrupole_coupling_size_MHz": 13.1, "highest_NQR_line_MHz": 6.78}, "Ni2": {"Vzz_1e21_V_per_m2": -0.85, "asymmetry": 0.84, "Vzz_axis": "at 90° to its shortest bond (to Ni)", "isotope": "61Ni", "quadrupole_coupling_size_MHz": 3.34, "highest_NQR_line_MHz": 1.86}}}, "ground_state": {"method": "r²SCAN", "program": "our DFT code", "energy_above_hull_meV_per_atom": 33, "magnetic_order": "ferromagnetic", "kind_of_order_is_decided_in_this_method": false}, "notes_on_the_results": {"notes": ["By Löwdin's projections, Ni1's d orbitals hold 8.82 electrons, and dxy + dx²−y² − (dxz + dyz)/2 − dz² is −0.26, with z along the axis of Vzz; Ni2's d orbitals hold 8.88 electrons, and dxy + dx²−y² − (dxz + dyz)/2 − dz² is −0.23, with z along the axis of Vzz. These counts move charge from anions to cations, so they compare only between sites with like neighbours, and to about 0.03 electron. A positive imbalance makes Vzz more positive, but uneven p orbitals, which aren't counted, often outweigh it.", "The gradient at Ni1 and Ni2 is less sure than the known error says. In our repeats of gradients over 0.3 × 10²¹ V/m² that passed our other checks, our DFT code's and VASP's sizes differed by over a quarter at 17 of 48 sites of Ni and 12 of 44 of Ir, against 4% of all others.", "At Sr, a coarser mesh of k-points may change the gradient by up to a quarter, or by 0.04 × 10²¹ V/m² where it is small.", "Where the asymmetry is near 1, Vzz's sign and axis say little.", "The remaining notes are on the crystal's structure and ground state.", "Another structure of this formula, one from Alexandria in space group P6_3/mmc, lies 6 meV per atom below the crystal.", "The magnetic order is undecided, since the lowest states are too close to rank with confidence."]}, "run_times": {"this_property": ["Our DFT code, r²SCAN single point with electric field gradients, 2 runs (8 atoms, spin-polarised): 57 s (1,232 k-points) and 78 s (2,640 k-points) on 16 vCPUs.", "Our DFT code, r²SCAN single point (8 atoms, 576 k-points, spin-polarised): 96 s on 16 vCPUs (Intel Xeon).", "Together these used 62 vCPU-minutes."]}}